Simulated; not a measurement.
{"formula": "Mg(HSeO3)2·4H2O", "space_group": "C2/c", "property": "lattice thermal conductivity", "of": {"temperature_K": 300}, "method": {"name": "the phonons' Boltzmann equation with three-phonon, four-phonon and isotope scattering, and wave-like tunnelling between branches, on forces from r²SCAN+rVV10", "program": "The DFT code, phono3py 4.13 and FourPhonon 1.3, with our own scripts for the force constants", "known_error": "In our tests near 300 K, some in PBEsol, crystals that were too anharmonic for this method or had imaginary modes came out at 0.3 to 4 times the measured value."}, "notes": ["The crystal is taken as perfectly ordered, and any mixing of its elements on one kind of site, as in a solid solution, would usually lower the conductivity, and greatly if their masses differ widely.", "An element's sites are numbered in the order in which the structure lists them.", "Wavevectors q are in the reciprocal axes of the conventional cell.", "The remaining notes are on the crystal's structure and ground state.", "The gap in r²SCAN+rVV10 is typically 20 to 30% too narrow, by our tests."], "caution": "Some of these results are doubtful; see the notes after them.", "structure": {"cell": {"a": 14.54, "b": 7.403, "c": 10.939, "beta": 126.89}, "sites": [["Mg", "4e", 0, 0.0313, 0.25], ["H", "8f", 0.0596, 0.3809, 0.3328], ["H", "8f", 0.0618, 0.3195, 0.8316], ["H", "8f", 0.176, 0.4317, 0.064], ["H", "8f", 0.1792, 0.2291, 0.2272], ["H", "8f", 0.2323, 0.4878, 0.9834], ["Se", "8f", 0.1377, 0.135, 0.6131], ["O", "4e", 0, 0.3031, 0.25], ["O", "4e", 0, 0.7581, 0.25], ["O", "8f", 0.1129, 0.037, 0.1898], ["O", "8f", 0.1398, 0.0339, 0.4782], ["O", "8f", 0.1579, 0.4687, 0.9658], ["O", "8f", 0.2108, 0.3545, 0.2399]], "relaxed_in": "r²SCAN+rVV10", "starting_structure": "a calculated one from the Materials Project"}, "values": {"conductivity_W_per_m_K": null}, "ground_state": {"method": "r²SCAN+rVV10", "program": "dft", "energy_above_hull_meV_per_atom": 0, "magnetic_order": "none"}, "notes_on_the_results": {"notes": ["The conductivity isn't settled, since the calculation gives its phonons a mean width of 16.9% of their frequencies, counting none as over 100%, which is too wide for the method, whose limit is 8%. That width may be the method's error, since the crystal has stiff bonds, with phonons up to 3517 cm⁻¹, and where such bonds swing, as in a molecular ion, this method can overstate four-phonon scattering. Without four-phonon scattering, whose calculated rates are unsure once they are so high, the mean width would be 3.9%. The fitted force constants give no imaginary phonon.", "Much of the heat would pass by tunnelling between modes, which this method overestimates in a crystal of weakly bound layers, chains or molecules. The solution itself came to 1.38 W/(m K), as a mean over directions. That and the figures below may be far off, and count as no values. In our tests, crystals that were too anharmonic mostly came out at 0.4 to 0.9 times their measured conductivities, but CuI at 4 times. The force constants were fitted to the forces in 70 randomly displaced supercells, with Born charges found by perturbation theory with r²SCAN.", "By direction, the solution came to 1.31 W/(m K) along a, 1.12 along b and 1.56 along c, and its principal values are 1.12, 1.31 and 1.72. The lowest lies along b. The lowest isn't settled, since much of it is tunnelling between modes, which this method overestimates across weakly bound layers or chains. The middle principal value, 1.31, may be too high, since 72% of it is tunnelling between modes, which this method overestimates across weakly bound chains or molecules.", "The heat capacity is 2.15 MJ/(m³ K). In displacements as large as classical thermal motion's, the cubic forces are 20% of the harmonic ones. The strongest bonds set that figure, which says little of a loosely held atom. Over all the modes, most of which carry little heat, the phonons' widths are on average 16.9% of their frequencies, and would be 3.9% without four-phonon scattering. Four-phonon collisions make 47% of the scattering of those that carry the heat.", "Half of the heat is carried by phonons below 41 cm⁻¹, and nine tenths below 291, in a spectrum that reaches 3517 and whose widest gap runs from 1734 to 2893. Half is carried by free paths of over 3.4 nm, in modes that hold 1.0% of the heat capacity. Half is carried by phonons that are faster than 1.8 km/s, and half by those that live longer than 1.9 ps. These medians follow whichever modes still carry the heat, so more scattering can raise them.", "By frequency, in steps of 50 cm⁻¹ from zero, the shares of the heat are 57, 17, 5, 5, 3, 4 and 4%, with 5% above 350. By branch, counted from the lowest at each wavevector, the first 6 carry 21, 26, 12, 5, 3 and 1%, and the other 132 together 32%.", "These are the 8 modes with the largest shares of the heat on this mesh of 90 wavevectors, each with its number of equivalent wavevectors, its frequency, speed and lifetime, and their joint share: branch 3 at q = (0, 1/5, 0), ×2, 34 cm⁻¹, 3.5 km/s, 6.4 ps, 6.5%; branch 2 at q = (1/3, 1/5, 0), ×4, 28 cm⁻¹, 2.2 km/s, 7.4 ps, 5.5%; branch 2 at q = (1/3, 0, −1/3), ×2, 27 cm⁻¹, 2.6 km/s, 7.8 ps, 5.4%; branch 1 at q = (1/3, 0, −1/3), ×2, 17 cm⁻¹, 1.8 km/s, 11 ps, 3.6%; branch 1 at q = (1/3, 1/5, −1/3), ×4, 29 cm⁻¹, 2.1 km/s, 4.9 ps, 3.4%; branch 2 at q = (0, 1/5, 0), ×2, 18 cm⁻¹, 2.0 km/s, 9.6 ps, 3.3%; branch 1 at q = (1/3, 0, 0), ×2, 19 cm⁻¹, 2.0 km/s, 8.2 ps, 2.9%; branch 2 at q = (1/3, 1/5, −1/3), ×4, 34 cm⁻¹, 2.2 km/s, 2.7 ps, 2.1%. The modes nearest Γ also stand for the longer waves that the mesh misses, so their shares, and those of the lowest frequencies, depend on the mesh. The four-phonon rates are sampled at random, so the lifetime and share of a mode that is scattered mostly that way can be far off.", "It would be 39% higher without four-phonon scattering, the same with one isotope of each element, and the same by relaxation times, which treat every collision as resisting the flow. Tunnelling between modes gives 71% of it, or 0.98 W/(m K), which is left out of the shares of the heat above. Our own correction for the longest sound waves, which phono3py's mesh samples poorly, gives 5% of the conductivity. In grains of 100 nm, whose walls scatter every phonon, it is 1.35 W/(m K), or 98% as much. That includes 0.98 W/(m K) of tunnelling, which was calculated again with the walls' scattering added to the modes' widths. Of the heat in those grains, tunnelling aside, half is carried below 47 cm⁻¹ and nine tenths below 298, and the lowest three branches carry 56%. Tunnelling isn't calculated again for the mean values without four-phonon scattering and with one isotope of each element, but is held at 0.98 W/(m K).", "By the fitted force constants, the lowest optical mode at Γ is 57 cm⁻¹, with 59% of its kinetic energy on Se and 37% on O (18% on O6); and the lowest mode of the waves that double the cell, at q = (1/2, 1/2, 0), is 33 cm⁻¹, moving the atoms mostly along c, with 46% of its kinetic energy on Se and 45% on O (10% on O3). Under 40 cm⁻¹ the fit can be off by tens of cm⁻¹, and can hide a weak instability. A mode can be low because its atoms are heavy, so these shares needn't show which atom is held most loosely.", "At 300 K its phonons are strongly damped. Heat then also shifts their frequencies, which is left out, and can change the value by a third or more. The widths and the four-phonon share may be too high, and the conductivity too low, since the crystal has stiff bonds, with phonons up to 3517 cm⁻¹, and where such bonds swing, as in a molecular ion, this method can overstate four-phonon scattering. Hydrogen's zero-point motion is large, and its effect on the force constants is left out. In our test, r²SCAN gave LiH 1.5 times its measured conductivity, and NaH 3 times a pressed pellet's.", "A separate calculation of its harmonic spectrum, by frozen waves, found no imaginary mode at its own wavevectors."]}, "run_times": {"this_property": ["Drawing of randomly displaced supercells: 6 s on 4 vCPUs (AMD EPYC).", "r²SCAN+rVV10 single point, 74 runs: from 8 s (138 atoms, 2 k-points) to 82 s (230 atoms, 6 k-points) on 16 vCPUs, summing to 28 min.", "r²SCAN DFPT permittivity and Born charges with their ground state (46 atoms, 24 k-points, further k-points of its own for the field's response): 24 s on 16 vCPUs (Intel Xeon).", "phono3py and FourPhonon, phonon Boltzmann transport with three-phonon scattering and randomly sampled four-phonon processes, after a fit of force constants to given forces (46 atoms, 90 three-phonon q-points): 17 min on 16 vCPUs (AMD EPYC).", "Together these used 12 vCPU-hours."]}}